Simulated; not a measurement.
{"formula": "Hf3MoC4", "space_group": "R-3m", "property": "surface energy and work function", "of": {"face": "(0 0 0 1)", "termination": "half a plane of Mo, with C at 1.22 Å beneath it as cut"}, "method": {"name": "r²SCAN on a slab", "program": "dft", "known_error": "In our r²SCAN tests, work functions were 0.2 eV too low on average and up to 0.7 (37 faces of 16 crystals), and five elements' mean surface energies within 21% of measurement; compounds' are untested."}, "notes": ["The surface stress is rough: in our test on one face of a metal, it went from 0.8 to 1.9 N/m with the mesh and the thickness.", "The cut leaves half of one plane on each side, and a face that ends in a whole plane can have very different values.", "The cut breaks 33.2 Hf–Mo (3.16 Å), 33.2 Mo–C (2.23 Å) and 22.1 Mo–Mo (3.23 Å) bonds per nm², for the two new faces together.", "The slab is bare and stoichiometric. A learned potential (PET-OMat) chose its cut and starting positions, from which r²SCAN relaxed it. A reconstruction may have been missed, and no other thickness was tried.", "The values leave out spin–orbit coupling."], "values": {"surface_energy_J_per_m2": 3.13, "work_function_eV": 3.22, "tensile_surface_stress_averaged_over_directions_N_per_m": -1.8, "outer_atoms_move_out_from_slab_middle_A": {"Mo": -0.28}}, "structure": {"cell": {"a": 3.229, "c": 31.555}, "sites": [["Hf", "3a", 0, 0, 0], ["Hf", "6c", 0, 0, 0.2477], ["Mo", "3b", 0, 0, 0.5], ["C", "6c", 0, 0, 0.1281], ["C", "6c", 0, 0, 0.3762]], "relaxed_in": "r²SCAN", "starting_structure": "a calculated one, made by putting other elements into a structure from the Materials Project or the Crystallography Open Database and relaxing it with the learned potential PET-OMat", "slab": {"atoms": 16, "thickness_A": 10.5, "surface_cell": {"a": 3.23, "b": 5.59, "gamma": 90.0}}}, "ground_state": {"method": "r²SCAN", "program": "dft", "energy_above_hull_meV_per_atom": 64, "magnetic_order": "none"}, "run_times": {"this_property": ["The learned potential PET-OMat, first guess at the structure, which DFT may not use (8 atoms): 10 s on 4 vCPUs (AMD EPYC).", "The learned potential PET-OMat, screening and relaxations of candidate slabs, 3 runs (at most 112 atoms): from 24 s (1 face) to 3.3 min (14 faces) on 16 vCPUs (AMD EPYC), summing to 4.7 min.", "r²SCAN relaxation in a fixed cell, 3 runs (cell with vacuum): from 22 s (16 atoms, 84 k-points, 5 steps) to 94 s (32 atoms, 48 k-points, 7 steps) on 16 vCPUs (AMD EPYC), summing to 2.7 min.", "r²SCAN single point, 6 runs: from 24 s (16 atoms, 170 k-points, cell with vacuum) to 86 s (16 atoms, 1,190 k-points) on 16 vCPUs (AMD EPYC), summing to 5.3 min.", "Together these used 3.4 vCPU-hours.", "These runs were for 3 cuts of its faces together."]}}